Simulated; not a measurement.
{"formula": "La4N3", "space_group": "R-3m", "property": "one free layer's structure and bands, and the energy to peel it off the crystal", "method": {"name": "r²SCAN+rVV10", "program": "dft", "known_error": "In our tests its exfoliation energies lay within the wide scatter of measurements for three crystals and 35% under the one measurement for a fourth, and of gapless layers only graphene has been compared, whose work function it put 0.3 eV too low."}, "notes": ["Those differ slightly, which adds to the error of any difference between the runs, and can by itself fail a check.", "The layer's values leave out spin–orbit coupling.", "The layer was relaxed with about 14 Å of vacuum between its images, keeping its symmetry, and wasn't tested for distortions or unstable vibrations. Its cell is converged to about 0.3% by its stress, with any steps made between relaxations in fixed cells.", "The space group and the ground state are the bulk crystal's, as are the sizes of the errors in the later notes, though their warnings about the method hold for the layer too."], "caution": "Some of these results are doubtful; see the notes after them.", "structure": {"free_layer": {"layer_group_in_its_standard_setting": "p-3m1", "cell": {"a": 3.696, "b": 3.696, "gamma": 120.0}, "columns": ["element", "x", "y", "height_Å"], "atoms": [["La", 0.0, 0.0, -4.403], ["La", 0.6667, 0.3333, -1.483], ["La", 0.3333, 0.6667, 1.483], ["La", 0.0, 0.0, 4.403], ["N", 0.3333, 0.6667, -3.256], ["N", 0.0, 0.0, 0.0], ["N", 0.6667, 0.3333, 3.256]], "relaxed_in": "r²SCAN+rVV10"}, "bulk_crystal": {"cell": {"a": 3.724, "c": 38.005}, "sites": [["La", "6c", 0, 0, 0.1163], ["La", "6c", 0, 0, 0.3719], ["N", "3a", 0, 0, 0], ["N", "6c", 0, 0, 0.2484]], "relaxed_in": "r²SCAN+rVV10", "starting_structure": "a calculated one, made by putting other elements into a structure from the Materials Project or the Crystallography Open Database and relaxing it with the learned potential PET-OMat"}}, "values": {"exfoliation_energy_meV_per_Å2": 95.4, "exfoliation_energy_meV_per_atom": 164, "layer_band_gap_eV": 0.0, "layer_states_at_fermi_level_per_eV_per_atom": 0.75, "layer_work_function_eV": 3.82, "layer_magnetic_order": "none", "layer_thickness_between_outermost_nuclei_Å": 8.81, "layer_strain_when_freed_percent": -0.8, "layer_spacing_in_the_crystal_Å": 12.67, "shortest_contact_between_layers_Å": 4.39}, "ground_state": {"method": "r²SCAN+rVV10", "program": "dft", "energy_above_hull_meV_per_atom": 0, "magnetic_order": "ferromagnetic", "kind_of_order_is_decided_in_this_method": false}, "notes_on_the_results": {"notes": ["The crystal's moments died in the free layer, and its values are without them. A run can lose moments even where they would lower its energy, so the layer may still be magnetic.", "The shortest contact between the crystal's layers is La–La, which may be partly a chemical bond, unlike those in the van der Waals crystals of our tests.", "The remaining notes are on the crystal's structure and ground state.", "The magnetic order is undecided, since no order with opposed spins was tried. DFT often gives a metal weak moments that the real one lacks, so this one's may not be real."]}, "run_times": {"this_property": ["r²SCAN+rVV10 single point, 5 runs (7 atoms, 1,350 k-points, spin-polarised): 57 s to 1.8 min each on 16 vCPUs (AMD EPYC), summing to 5.8 min.", "r²SCAN+rVV10 single point, 2 runs (7 atoms, 225 k-points, cell with vacuum): 14 s and 69 s (spin-polarised) on 4 vCPUs (AMD EPYC).", "r²SCAN+rVV10 relaxation in a fixed cell, 4 runs (7 atoms, 225 k-points, cell with vacuum): from 27 s (6 steps) to 2.2 min (spin-polarised, 8 steps) on 16 vCPUs (AMD EPYC), summing to 4.8 min.", "r²SCAN+rVV10 single point with band energies (7 atoms, 225 k-points, bands at 109 k-points, cell with vacuum): 10 s on 16 vCPUs (AMD EPYC).", "Together these used 3.0 vCPU-hours."]}}